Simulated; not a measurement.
{"formula": "V2FeCo9", "space_group": "P4/mmm", "property": "electric field gradients and quadrupole couplings", "method": {"name": "r²SCAN", "program": "dft", "known_error": "In our tests on 74 crystals, none a known magnet or with a U, 83 quadrupole couplings lay typically 10% from the measured ones, but small ones can be far off, and in four salts with nearly degenerate d orbitals Fe's Mössbauer splittings were mostly 1.6 to 3 times too large."}, "notes": ["The gradients are for atoms at rest. Vzz is the tensor's principal value of largest size. A coupling is the size of eQVzz/h, for the isotope's tabulated quadrupole moment Q (Stone, IAEA, INDC(NDS)-0833, 2021). A site's number counts its element's sites in the structure's order.", "The gradients are those of the magnetic state, whose order, uneven filling of the orbitals or slight distortion can give a site a gradient or an asymmetry that the structure's symmetry forbids. Where it makes a site's atoms differ, the largest is given. An NQR line leaves out the hyperfine field of that order, which would split it.", "The remaining notes are on the crystal's structure and ground state.", "r²SCAN puts the magnetic metals Cr, Fe and Co too low in energy beside many of their compounds, so one that has been made can seem unstable, most of all where that element is among its competing phases.", "r²SCAN can give a metal moments that are too large, or that the real one lacks, and can choose the wrong order."], "caution": "Some of these results are doubtful; see the notes after them.", "values": {"sites": {"V": {"Vzz_1e21_V_per_m2": -0.14, "asymmetry": 0.0, "Vzz_axis": "along c", "isotope": "51V", "quadrupole_coupling_size_MHz": 0.171, "highest_NQR_line_MHz": 0.037}, "Fe": {"Vzz_1e21_V_per_m2": 0.54, "asymmetry": 0.0}, "Co1": {"Vzz_1e21_V_per_m2": 1.63, "asymmetry": 0.0, "isotope": "59Co", "quadrupole_coupling_size_MHz": 16.5, "highest_NQR_line_MHz": 3.54}, "Co2": {"Vzz_1e21_V_per_m2": -1.19, "asymmetry": 0.21, "isotope": "59Co", "quadrupole_coupling_size_MHz": 12.1, "highest_NQR_line_MHz": 2.57}, "Co3": {"Vzz_1e21_V_per_m2": -2.45, "asymmetry": 0.0, "isotope": "59Co", "quadrupole_coupling_size_MHz": 24.8, "highest_NQR_line_MHz": 5.32}, "Co4": {"Vzz_1e21_V_per_m2": -0.44, "asymmetry": 0.13, "isotope": "59Co", "quadrupole_coupling_size_MHz": 4.43, "highest_NQR_line_MHz": 0.947}}}, "structure": {"cell": {"a": 3.518, "c": 10.641}, "sites": [["V", "2g", 0, 0, 0.3348], ["Fe", "1a", 0, 0, 0], ["Co", "1c", 0.5, 0.5, 0], ["Co", "2e", 0, 0.5, 0.5], ["Co", "2h", 0.5, 0.5, 0.3349], ["Co", "4i", 0, 0.5, 0.1674]], "relaxed_in": "r²SCAN", "starting_structure": "a calculated one from the Alexandria database"}, "ground_state": {"method": "r²SCAN", "program": "dft", "energy_above_hull_meV_per_atom": 70, "magnetic_order": "ferrimagnetic"}, "notes_on_the_results": {"notes": ["At V, a coarser mesh of k-points changes the gradient by 21%.", "By Löwdin's projections, V's d orbitals hold 3.96 electrons, and dxy + dx²−y² − (dxz + dyz)/2 − dz² is 0.00, with z along the axis of Vzz. These counts move charge from anions to cations, so they compare only between sites with like neighbours, and to about 0.03 electron. A positive imbalance makes Vzz more positive, but uneven p orbitals, which aren't counted, often outweigh it.", "At Fe, Co1, Co2, Co3 and Co4, a coarser mesh of k-points may change the gradient by up to a quarter, or by 0.04 × 10²¹ V/m² where it is small."]}, "run_times": {"this_property": ["r²SCAN single point with electric field gradients, 2 runs (12 atoms, spin-polarised): 46 s (726 k-points) and 63 s (1,352 k-points) on 16 vCPUs.", "r²SCAN single point (12 atoms, 726 k-points, spin-polarised): 42 s on 16 vCPUs (AMD EPYC).", "Together these used 40 vCPU-minutes."]}}